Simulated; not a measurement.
{"formula": "GdMnO3", "space_group": "Pnma", "property": "sound speeds, the Debye temperature, and rough estimates of the thermal conductivity", "method": {"name": "Christoffel's equation for sound, starting from the crystal as relaxed in LAK", "program": "VASP 6.6.1", "run_in": "LAK", "by_quantity": ["Debye temperature, longitudinal speed of sound, transverse speed of sound: LAK, from the elastic constants"], "in_general": "The elastic constants, from strained cells in the ground state's own method, give the speeds and the Debye temperature. Cahill's model gives the conductivity of a glass, and Slack's formula a rough one for the crystal, with no scattering calculated and the anharmonicity guessed from Poisson's ratio. In our test on 51 measured crystals, with r²SCAN's elastic constants, Slack's was typically off by a factor of 2.6, either way. The ground state's own program gives the stresses. Our own scripts fit the elastic constants to them, and apply the published formulas."}, "structure": {"cell": {"a": 5.915, "b": 7.506, "c": 5.394}, "sites": [["Gd", "4c", 0.0792, 0.25, 0.4845], ["Mn", "4a", 0, 0, 0], ["O", "4c", 0.4658, 0.25, 0.6059], ["O", "8d", 0.1745, 0.5509, 0.7069]], "relaxed_in": "LAK", "starting_structure": "a measured one from the Crystallography Open Database"}, "values": {"longitudinal_sound_speed_of_a_polycrystal_in_km/s": 5.95, "shear_sound_speed_of_a_polycrystal_in_km/s": 3.2, "Debye_mean_of_the_sound_speeds_in_km/s": 3.55, "highest_sound_speed_in_any_direction_in_km/s": 6.44, "lowest_sound_speed_in_any_direction_in_km/s": 2.57, "acoustic_impedance_of_a_polycrystal_in_MRayl": 42.9, "Debye_temperature_from_the_elastic_constants_in_K": 462, "least_lattice_thermal_conductivity_at_300_K_by_Cahill's_model_in_W/(m_K)": 1.12, "lattice_thermal_conductivity_at_300_K_by_Slack's_formula_in_W/(m_K)": 5.4}, "notes_on_the_results": {"notes": ["Sound, from the elastic constants by VASP's LAK: in a polycrystal 5.95 km/s lengthwise and 3.20 in shear, from a bulk modulus of 157 GPa, a shear modulus of 73.8 GPa and a density of 7.22 g/cm³. Its acoustic impedance is 42.9 MRayl.", "The three waves' speeds in km/s are 5.12, 3.59 and 3.18 along a; 6.38, 3.59 and 3.45 along b; 6.03, 3.45 and 3.18 along c. Over all directions they range from 2.57 to 6.44.", "Debye temperature: 462 K, from a mean speed of 3.55 km/s, which is over the single crystal's directions and weights the slowest waves most.", "Cahill's model gives 1.12 W/(m K) at 300 K for the conductivity that its lattice would have as a glass, which is roughly the least that it could have.", "Slack's formula gives 5.4 W/(m K) at 300 K, for 20 atoms in the primitive cell and a Grüneisen parameter of 1.75, which is only guessed from Poisson's ratio, 0.30. No scattering of phonons was calculated."]}, "run_times": {"this_calculation": ["The learned potential PET-OMat, finite-difference Hessian to precondition DFT's relaxation, 7 runs (20 atoms): 11 to 13 s each on 4 vCPUs (AMD EPYC), summing to 86 s.", "VASP, LAK relaxation in a fixed cell for the elastic constants, 7 runs (20 atoms, 880 k-points, spin-polarised): from 2.2 h (3 steps) to 7.5 h (4 steps) on 32 vCPUs, summing to 34 h.", "Together these used 1073 vCPU-hours."]}}